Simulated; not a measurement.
{"formula": "ZrTiCo", "space_group": "P4/nmm", "property": "magnetic ground state among collinear orders", "method": {"name": "r²SCAN", "program": "dft", "known_error": "On metals of V to Ni other than oxides and halides in our tests, it told rightly whether a magnet has a net moment or is an antiferromagnet in 82 of 96, made strong magnets' net moments 14% too large on average, and gave moments to 13 of 22 that have no magnetic order. Its competing phases and elements may have used any of our builds. Put on one zero, their energies agreed within 0.13 meV per atom in nine of ten, but about one magnetic run in fifty ended in another state."}, "notes": ["r²SCAN puts the magnetic metals Cr, Fe and Co too low in energy beside many of their compounds, so one that has been made can seem unstable, most of all where that element is among its competing phases."], "structure": {"origin_choice": 2, "cell": {"a": 4.122, "c": 5.938}, "sites": [["Zr", "2c", 0.25, 0.25, 0.3761], ["Ti", "2a", 0.75, 0.25, 0], ["Co", "2c", 0.25, 0.25, 0.7804]], "relaxed_in": "r²SCAN", "starting_structure": "a calculated one from the Alexandria database"}, "values": {"magnetic_order": "none", "kind_of_order_is_decided_in_this_method": true, "net_moment_μB_per_formula_unit": 0.0}, "ground_state": {"method": "r²SCAN", "program": "dft", "energy_above_hull_meV_per_atom": 72}, "notes_on_the_results": {"notes": ["Another structure of this formula, one from Alexandria in space group Imma, lies 9 meV per atom below the crystal.", "No lower state came from starting with parallel or opposed spins."]}}